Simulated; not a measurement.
{"series": "the step H in the O vacancy → the vacancy + H on a nearby anion, in a cell of charge +1, at the O vacancy of amorphous InGaZnO₄ in a stack of amorphous SiO₂ on amorphous InGaZnO₄, by its depth at interface 2, amorphous InGaZnO₄ over amorphous SiO₂", "what_changes": "its depth, and with it the local bonds and strain, which differ from site to site", "about": "These values are gathered from the members' own records, and the series may have further members that aren't given here. A pair of members is compared in the methods that have both. The methods disagree on it if two put it in opposite orders, each by more than any stated margin, and it's otherwise too close to tell if one is within that margin. Signs are counted likewise. A percentage is null where the mean size is within the margin. Agreement between methods doesn't show that they're right.", "quantities": [{"quantity": "the barrier from the start, in eV", "methods_and_checks": ["Plane-wave PAW DFT, with waves that fade out about a cutoff of 510 eV and end at 561, the one k-point (¼, ¼, ¼) and 0.01 eV of Gaussian smearing. A learned potential proposed each route, and r²SCAN and HSE06 each relaxed its ends and its elastic band, unless a member's note says otherwise. The other hybrids are single points on HSE06's path, and the other functionals on r²SCAN's. Each member has its own lowest route, so the partner atoms can differ, as well as what the series changes. A route has a start and an end. Each is this route's own local minimum, with the reactants or the products side by side, and their lowest form can lie well under it. Against 10 measured activation energies of H₂'s reaction with dangling bonds and of the H's loss, with zero-point terms, HSE06 was 0.35 eV off on average (16% of their size). That missed our marks, but beat predicting no change between like cases. The others' mean misses were: HISS 0.36 eV (17%), r²SCAN 0.39 eV (18%). At the Si and Ge of a channel, its barriers counted from H₂ in the gas were on average 0.33 eV too low (21%), and its energies to free an H atom 0.48 eV too high (18%). Some of the measured barriers count from H₂ dissolved in the oxide, which could move that first error by 0.1 eV (6%) either way. Those are all in Si, SiGe, SiC or SiO₂, and no other material's, passivant's or step's energy was checked."], "members": [{"member": "at a depth of 1.2 Å (O92, which was bonded to three In)", "note": "In r²SCAN another route's end, with the products placed otherwise, lies 0.45 eV under this one's, so the barrier from there is that much higher.", "HSE06": 0.95, "HISS": 1.05, "r²SCAN": 1.0}, {"member": "at a depth of 2.2 Å (O134, which was bonded to two Zn and one Ga)", "note": "In r²SCAN another route's end, with the products placed otherwise, lies 0.26 eV under this one's, so the barrier from there is that much higher.", "HSE06": 1.29, "HISS": 1.51, "r²SCAN": 1.2}, {"member": "at a depth of 3.1 Å (O204, which was bonded to one Ga, one In and one Zn)", "note": "In r²SCAN another route's end, with the products placed otherwise, lies 0.14 eV under this one's, so the barrier from there is that much higher.", "HSE06": 1.0, "HISS": 1.2, "r²SCAN": 0.96}, {"member": "at a depth of 6.3 Å (O192, which was bonded to two In and two Zn)", "note": "The two paths differ in whether Zn44–O89 and Zn50–O78 change, so some of the functionals' spread may come from that.", "HSE06": 1.41, "HISS": 1.61, "r²SCAN": 1.39}], "agreement": {"margin": 0.05, "all methods": {"on_each_member's_sign": {"agree": 4, "disagree": 0}, "on_each_pair's_order": {"agree": 5, "disagree": 0, "too_close_to_tell": 1}}, "HISS against HSE06": {"on_each_member's_sign": {"agree": 4, "disagree": 0}, "on_each_pair's_order": {"agree": 5, "disagree": 0, "too_close_to_tell": 1}, "mean_difference": 0.18, "mean_absolute_difference_as_percent_of_the_mean_size": 15.5, "mean_absolute_difference_in_changes_between_members_as_percent_of_their_mean_size": 21.6}, "r²SCAN against HSE06": {"on_each_member's_sign": {"agree": 4, "disagree": 0}, "on_each_pair's_order": {"agree": 5, "disagree": 0, "too_close_to_tell": 1}, "mean_difference": -0.025, "mean_absolute_difference_as_percent_of_the_mean_size": 4.3, "mean_absolute_difference_in_changes_between_members_as_percent_of_their_mean_size": 26.3}}}, {"quantity": "the reverse barrier, in eV", "methods_and_checks": ["Plane-wave PAW DFT, with waves that fade out about a cutoff of 510 eV and end at 561, the one k-point (¼, ¼, ¼) and 0.01 eV of Gaussian smearing. A learned potential proposed each route, and r²SCAN and HSE06 each relaxed its ends and its elastic band, unless a member's note says otherwise. The other hybrids are single points on HSE06's path, and the other functionals on r²SCAN's. Each member has its own lowest route, so the partner atoms can differ, as well as what the series changes. A route has a start and an end. Each is this route's own local minimum, with the reactants or the products side by side, and their lowest form can lie well under it. Against 10 measured activation energies of H₂'s reaction with dangling bonds and of the H's loss, with zero-point terms, HSE06 was 0.35 eV off on average (16% of their size). That missed our marks, but beat predicting no change between like cases. The others' mean misses were: HISS 0.36 eV (17%), r²SCAN 0.39 eV (18%). At the Si and Ge of a channel, its barriers counted from H₂ in the gas were on average 0.33 eV too low (21%), and its energies to free an H atom 0.48 eV too high (18%). Some of the measured barriers count from H₂ dissolved in the oxide, which could move that first error by 0.1 eV (6%) either way. Those are all in Si, SiGe, SiC or SiO₂, and no other material's, passivant's or step's energy was checked."], "members": [{"member": "at a depth of 1.2 Å (O92, which was bonded to three In)", "note": "In r²SCAN another route's end, with the products placed otherwise, lies 0.45 eV under this one's, so the barrier from there is that much higher.", "HSE06": 0.93, "HISS": 0.91, "r²SCAN": 0.86}, {"member": "at a depth of 2.2 Å (O134, which was bonded to two Zn and one Ga)", "note": "In r²SCAN another route's end, with the products placed otherwise, lies 0.26 eV under this one's, so the barrier from there is that much higher.", "HSE06": 1.16, "HISS": 1.26, "r²SCAN": 1.07}, {"member": "at a depth of 3.1 Å (O204, which was bonded to one Ga, one In and one Zn)", "note": "In r²SCAN another route's end, with the products placed otherwise, lies 0.14 eV under this one's, so the barrier from there is that much higher.", "HSE06": 0.66, "HISS": 0.69, "r²SCAN": 0.56}, {"member": "at a depth of 6.3 Å (O192, which was bonded to two In and two Zn)", "note": "The two paths differ in whether Zn44–O89 and Zn50–O78 change, so some of the functionals' spread may come from that.", "HSE06": 0.88, "HISS": 0.93, "r²SCAN": 0.72}], "agreement": {"margin": 0.05, "all methods": {"on_each_member's_sign": {"agree": 4, "disagree": 0}, "on_each_pair's_order": {"agree": 5, "disagree": 0, "too_close_to_tell": 1}}, "HISS against HSE06": {"on_each_member's_sign": {"agree": 4, "disagree": 0}, "on_each_pair's_order": {"agree": 5, "disagree": 0, "too_close_to_tell": 1}, "mean_difference": 0.04, "mean_absolute_difference_as_percent_of_the_mean_size": 5.5, "mean_absolute_difference_in_changes_between_members_as_percent_of_their_mean_size": 24.5}, "r²SCAN against HSE06": {"on_each_member's_sign": {"agree": 4, "disagree": 0}, "on_each_pair's_order": {"agree": 5, "disagree": 0, "too_close_to_tell": 1}, "mean_difference": -0.105, "mean_absolute_difference_as_percent_of_the_mean_size": 11.6, "mean_absolute_difference_in_changes_between_members_as_percent_of_their_mean_size": 18.1}}}, {"quantity": "the reaction energy, in eV", "methods_and_checks": ["Plane-wave PAW DFT, with waves that fade out about a cutoff of 510 eV and end at 561, the one k-point (¼, ¼, ¼) and 0.01 eV of Gaussian smearing. A learned potential proposed each route, and r²SCAN and HSE06 each relaxed its ends and its elastic band, unless a member's note says otherwise. The other hybrids are single points on HSE06's path, and the other functionals on r²SCAN's. Each member has its own lowest route, so the partner atoms can differ, as well as what the series changes. A route has a start and an end. Each is this route's own local minimum, with the reactants or the products side by side, and their lowest form can lie well under it. Against 10 measured activation energies of H₂'s reaction with dangling bonds and of the H's loss, with zero-point terms, HSE06 was 0.35 eV off on average (16% of their size). That missed our marks, but beat predicting no change between like cases. The others' mean misses were: HISS 0.36 eV (17%), r²SCAN 0.39 eV (18%). At the Si and Ge of a channel, its barriers counted from H₂ in the gas were on average 0.33 eV too low (21%), and its energies to free an H atom 0.48 eV too high (18%). Some of the measured barriers count from H₂ dissolved in the oxide, which could move that first error by 0.1 eV (6%) either way. Those are all in Si, SiGe, SiC or SiO₂, and no other material's, passivant's or step's energy was checked."], "members": [{"member": "at a depth of 1.2 Å (O92, which was bonded to three In)", "note": "In r²SCAN another route's end, with the products placed otherwise, lies 0.45 eV under this one's, so the barrier from there is that much higher.", "HSE06": 0.01, "HISS": 0.14, "r²SCAN": 0.14}, {"member": "at a depth of 2.2 Å (O134, which was bonded to two Zn and one Ga)", "note": "In r²SCAN another route's end, with the products placed otherwise, lies 0.26 eV under this one's, so the barrier from there is that much higher.", "HSE06": 0.13, "HISS": 0.25, "r²SCAN": 0.13}, {"member": "at a depth of 3.1 Å (O204, which was bonded to one Ga, one In and one Zn)", "note": "In r²SCAN another route's end, with the products placed otherwise, lies 0.14 eV under this one's, so the barrier from there is that much higher.", "HSE06": 0.35, "HISS": 0.51, "r²SCAN": 0.4}, {"member": "at a depth of 6.3 Å (O192, which was bonded to two In and two Zn)", "note": "The two paths differ in whether Zn44–O89 and Zn50–O78 change, so some of the functionals' spread may come from that.", "HSE06": 0.54, "HISS": 0.68, "r²SCAN": 0.67}], "agreement": {"margin": 0.05, "all methods": {"on_each_member's_sign": {"agree": 3, "disagree": 0, "too_close_to_tell": 1}, "on_each_pair's_order": {"agree": 5, "disagree": 0, "too_close_to_tell": 1}}, "HISS against HSE06": {"on_each_member's_sign": {"agree": 3, "disagree": 0, "too_close_to_tell": 1}, "on_each_pair's_order": {"agree": 6, "disagree": 0}, "mean_difference": 0.138, "mean_absolute_difference_as_percent_of_the_mean_size": 53.4, "mean_absolute_difference_in_changes_between_members_as_percent_of_their_mean_size": 7.2}, "r²SCAN against HSE06": {"on_each_member's_sign": {"agree": 3, "disagree": 0, "too_close_to_tell": 1}, "on_each_pair's_order": {"agree": 5, "disagree": 0, "too_close_to_tell": 1}, "mean_difference": 0.0775, "mean_absolute_difference_as_percent_of_the_mean_size": 30.1, "mean_absolute_difference_in_changes_between_members_as_percent_of_their_mean_size": 26.0}}}]}